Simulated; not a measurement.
{"formula": "LuPu2O4", "space_group": "Fd-3m", "property": "relaxed structure and formation energy", "method": {"name": "r²SCAN", "program": "dft", "known_error": "On compounds of Pa to Cm in our tests, with or without rVV10, it missed over 50 measured formation enthalpies by 0.07 to 0.08 eV per atom and 147 volumes by 2.2% on average."}, "notes": ["A learned potential took the relaxation's first steps, and DFT finished it. No distortion of lower symmetry was looked for, except any that an order of spins or orbitals brings, so the crystal may be unstable against one.", "The values with spin–orbit coupling rest on a further run, with no atom moved and the spins started along c. All the others leave it out. With Pa to Cm we haven't tested the coupling's effect on the formation energy against measurement, and it can differ much between functionals and between programs.", "The hull is built from a list of measured and predicted phases of these elements, in the same method. Most of those were relaxed by a learned potential and then loosely by DFT, which in a few left the potential's cell as it was.", "In our tests the cohesive energies of Th to Cm missed by up to 1 eV per atom.", "The density takes Pu's mass number as 244.", "The states at the Fermi level are averaged over about 0.1 eV.", "Our list of phases has no other structure of this formula, so none was compared.", "A partly filled 5f shell has several states in r²SCAN, and a calculation can end in one that is up to 0.1 eV per atom above the lowest, with another gap and another ranking of the magnetic orders. In our tests, r²SCAN's volumes for metals with moments on plutonium ran from 6% too small to 10% too large.", "The moments on plutonium are the spins alone, without the orbital moment, which opposes the spin and is usually as large or larger. The real moments on plutonium, and their order, may be quite different, and in many such metals they vanish. With five 5f electrons plutonium's real moment is about 1 μB at most, and with six it is zero, so a larger spin here doesn't mean a larger real moment.", "Plutonium has no stable isotope, so this crystal is radioactive.", "DFT can miss strong correlation in the 5f bands of plutonium, so the real states at the Fermi level may be quite different.", "Without a U, r²SCAN can turn an insulating oxide or halide with moments into a metal.", "r²SCAN can give a metal moments that are too large, or that the real one lacks, and can choose the wrong order."], "caution": "Some of these results are doubtful; see the notes after them.", "structure": {"origin_choice": 2, "cell": {"a": 9.721}, "sites": [["Lu", "8a", 0.125, 0.125, 0.125], ["Pu", "16d", 0.5, 0.5, 0.5], ["O", "32e", 0.2504, 0.2504, 0.2504]], "relaxed_in": "r²SCAN", "before_relaxation": {"source": "a calculated one from the Open Quantum Materials Database", "space_group": "Fd-3m", "origin_choice": 2, "cell": {"a": 9.78}, "sites": [["Lu", "8a", 0.125, 0.125, 0.125], ["Pu", "16d", 0.5, 0.5, 0.5], ["O", "32e", 0.2489, 0.2489, 0.2489]]}}, "values": {"formation_energy_eV_per_atom": -3.223, "energy_above_hull_meV_per_atom": 213, "cohesive_energy_eV_per_atom": 6.39, "band_gap_eV": 0.0, "states_at_fermi_level_per_eV_per_atom": 0.31, "unenhanced_sommerfeld_coefficient_mJ_per_K2_per_mol_of_atoms": 0.73, "density_g_per_cm3": 10.51, "volume_Å3_per_atom": 16.4, "magnetic_order": "ferromagnetic", "kind_of_order_is_decided_in_this_method": false, "net_moment_μB_per_formula_unit": 11.0, "formation_energy_with_spin_orbit_eV_per_atom": -3.194, "band_gap_with_spin_orbit_eV": 0.0, "states_at_fermi_level_with_spin_orbit_per_eV_per_atom": 0.28, "dimensions_of_bonding": 3, "is_polar": false, "nearest_neighbours_Å": {"Lu–O": 2.11, "Pu–O": 2.43}, "neighbours": {"Lu": "4 O at 2.11 Å [LuO₄ tetrahedron]", "Pu": "6 O at 2.43 Å [PuO₆ octahedron]", "O": "1 Lu at 2.11 Å and 3 Pu at 2.43 Å"}, "shortest_distances_of_other_pairs_Å": {"Pu–Pu": 3.44}, "lowest_mixture_of_other_formulas": [{"formula": "Lu2O3", "space_group": "Ia-3", "share_of_atoms": 0.357, "formation_energy_eV_per_atom": -3.86, "structure_is_from": "the Materials Project"}, {"formula": "Pu2O3", "space_group": "Ia-3", "share_of_atoms": 0.357, "formation_energy_eV_per_atom": -3.435, "structure_is_from": "the Materials Project"}, {"formula": "PuO", "space_group": "R-3m", "share_of_atoms": 0.286, "formation_energy_eV_per_atom": -2.91, "structure_is_from": "the Materials Project"}], "energy_above_that_mixture_meV_per_atom": 213}, "notes_on_the_results": {"notes": ["Opposed spins lay about as low or lower in the rougher runs, and that order may not have been relaxed in the structure by which parallel spins then gained, so the kind of order isn't decided.", "Through its 4 O, Lu shares corners with 12 Pu. Through its 6 O, Pu shares edges with 6 Pu, and corners with 6 Lu.", "The formation energy is relative to hcp Lu (ferromagnetic in r²SCAN, unlike the real metal; the moments lower that metal by about 25 meV per Lu atom), distorted δ-Pu (not its usual form, antiferromagnetic in r²SCAN, unlike the real metal) and O₂ molecules.", "A distortion to a lower symmetry strains the crystal by up to 0.5% and shifts atoms by up to 0.03 Å, which is averaged out in the structure that is given. Before that averaging, 3/4 of Pu has 6 O (4 at 2.41 and 2 at 2.44 Å) and 1/4 has 6 O at 2.45 Å."]}, "run_times": {"relaxation_and_ground_state": ["The learned potential PET-OMat, first guess at the structure, which DFT may not use (14 atoms): 11 s on 4 vCPUs (AMD EPYC).", "r²SCAN single point, 6 runs (14 atoms, spin-polarised): from 40 s (108 k-points, light settings) to 2.5 min (5×5×5 k-mesh, light settings) on 4 vCPUs (Intel Xeon), summing to 7.1 min.", "r²SCAN single point, 10 runs (spin-polarised): from 53 s (28 atoms, 54 k-points, light settings) to 8.5 min (28 atoms, 242 k-points) on 16 vCPUs (Intel Xeon), summing to 33 min.", "r²SCAN relaxation, 5 runs (spin-polarised): from 52 s (14 atoms, 6×6×6 k-mesh, 5 steps) to 30 min (28 atoms, 108 k-points, 17 steps) on 16 vCPUs, summing to 51 min.", "r²SCAN single point with band energies, 2 runs (14 atoms, 432 k-points, spin-polarised): 1.7 min (bands at 6 k-points) and 2.8 min (bands at 111 k-points) on 16 vCPUs (Intel Xeon).", "r²SCAN single point with density of states (14 atoms, 108 k-points, 864-point k-mesh for the density of states, spin-polarised): 78 s on 16 vCPUs (Intel Xeon).", "r²SCAN+SOC single point with density of states (14 atoms, 108 k-points, 864-point k-mesh for the density of states): 11 min on 16 vCPUs (Intel Xeon).", "Together these used 27 vCPU-hours."]}}